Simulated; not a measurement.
{"formula": "Ta5Si3", "space_group": "I4/mcm", "property": "phonon-limited electrical resistivity", "method": {"name": "Harmonic phonons and their coupling to the electrons by linear response in r²SCAN, without spin–orbit coupling, and then the Boltzmann equation, whose result our own script scales to the converged plasma energy", "program": "dft", "known_error": "In our tests it gave 0.35 to 1.6 times the measured resistivities of 37 compounds, and typically 0.85 times."}, "notes": ["The mesh of phonons stands for a supercell 12 Å wide. The electrons' smearing of 0.4 eV, with which the phonons were calculated, can hide a weak charge-density wave. For the sums over the Fermi surface, the phonons and their coupling were interpolated onto a much denser mesh.", "The resistivity that is given without an axis is the inverse of the conductivity's mean over directions, the mean free path is a mean too, and the plasma energy a root mean square.", "Spin–orbit coupling is left out, which may matter with Ta.", "In our tests on 20 superconductors, λ in r²SCAN was typically 1.5 times the value inferred from experiment."], "caution": "Some of these results are doubtful; see the notes after them.", "values": {"resistivity_300K_microohm_cm": 23, "resistivity_by_axis_300K_microohm_cm": {"a": 24, "c": 22}, "resistivity_rise_300K_percent_per_K": 0.37, "resistivity_77K_microohm_cm": 3.4, "resistivity_of_8nm_wire_along_best_of_three_axes_300K_microohm_cm": null, "current_weighted_mean_free_path_300K_nm": 7.9, "drude_lifetime_300K_fs": 13, "electronic_thermal_conductivity_by_wiedemann_franz_300K_W_per_m_K": 32, "plasma_energy_eV": 4.0, "plasma_energy_by_axis_eV": {"a": 4.0, "c": 4.1}, "root_mean_square_fermi_speed_1e6_m_per_s": 0.55, "states_of_both_spins_at_fermi_level_per_eV_per_atom": 0.32, "electron_phonon_coupling_lambda": 0.33, "transport_electron_phonon_coupling": 0.33, "phonon_energy_below_which_half_of_the_transport_coupling_lies_meV": 17, "phonon_energy_below_which_half_of_the_resistivity_at_77K_lies_meV": 16}, "measured": ["Measured: resistivity 108 μΩ cm."], "structure": {"cell": {"a": 6.528, "c": 11.855}, "sites": [["Ta", "4c", 0, 0, 0], ["Ta", "16l", 0.1651, 0.6651, 0.1499], ["Si", "4a", 0, 0, 0.25], ["Si", "8h", 0.3704, 0.8704, 0]], "relaxed_in": "r²SCAN", "starting_structure": "a measured one from the Crystallography Open Database"}, "ground_state": {"method": "r²SCAN", "program": "dft", "energy_above_hull_meV_per_atom": 0, "magnetic_order": "none"}, "notes_on_the_results": {"notes": ["In μΩ cm, the resistivity is 1207 times the transport coupling, λ_tr, over the square of the plasma energy in eV, times 0.94 for how fully 300 K excites the phonons, and times 1.01 for the rest: the current favours the states that scatter least, and the bands change within kT of the Fermi level. The rise with temperature and the value at 77 K are by Ziman's formula, which at 77 K lay 10 to 80% above the full Boltzmann equation in our tests.", "A square wire 8 nm wide along c, the best of three directions at right angles, would have 40.1 μΩ cm, if its walls scatter every electron diffusely. That isn't converged, so it isn't among the values.", "The mean free path isn't scaled to the converged plasma energy, and its convergence with the mesh for the Fermi surface wasn't checked. With an eighth of the points on the mesh for the Fermi surface, the resistivity comes out 2% lower, and changes by up to 3% along single directions, and the wire's differs by 45%. The full mesh's density of states is within 3% of the converged one. The phonons' own mesh wasn't refined. The phonons were calculated directly at none of the wavevectors that would double the primitive cell, so an instability there could be missed.", "The remaining notes are on the crystal's structure and ground state.", "Learned potentials relaxed some other structures of this formula and put them higher, and DFT didn't calculate them, so one may still be lower."]}, "run_times": {"this_property": ["r²SCAN single point (16 atoms, 36 k-points): 7 s on 4 vCPUs (AMD EPYC).", "r²SCAN single point (16 atoms, 432 k-points): 8 s on 16 vCPUs (AMD EPYC).", "r²SCAN relaxation (16 atoms, 144 k-points, 4 steps): 8 s on 16 vCPUs (AMD EPYC).", "r²SCAN DFPT electron–phonon coupling with its ground state, Boltzmann resistivity and Eliashberg equations (16 atoms, 243 k-points, 9-point q-mesh, 4,608-point fine k- and q-mesh): 6.2 h on 60 vCPUs (Intel Xeon).", "Together these used 374 vCPU-hours."]}}